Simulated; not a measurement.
{"formula": "Hf3In5", "space_group": "Cmmm", "property": "optical response and colour of a metal", "method": {"name": "r²SCAN", "program": "dft", "known_error": "In our tests on 21 metals, its reflectance near 633 nm missed the measured one by 4 percentage points in the median, but by 19 to 28 in copper, TiN and AuAl₂, and in an earlier test by 38 in VN."}, "notes": ["The spectrum is that of independent particles, without local fields or spin–orbit coupling. The free electrons' damping isn't calculated, but taken as 0.1 eV. The transitions between bands are smeared by 0.1 eV, and their lifetimes, which would smooth peaks and dips, are left out.", "A reflectance is a flat surface's at normal incidence, and the colour is that of its mirror reflection in daylight. They and ε are means over polarisations. The film is free-standing and has that mean ε, and the sunlight is AM1.5G. The sphere is far smaller than the wavelength, and a value for a range is a mean over photon energy.", "The lowest plasmon is taken as the first energy at which ε₁ rises through zero with an ε₂ under 2, or under 5 if that zero is sharp. The strongest peak of energy loss can lie far higher. Over 8 eV ε₁ often grazes zero, so the plasmon can be many eV wide, and another zero could have counted. Its energy hasn't been tested against measurement."], "structure": {"cell": {"a": 8.777, "b": 9.226, "c": 4.286}, "sites": [["Hf", "2a", 0, 0, 0], ["Hf", "4h", 0.2579, 0, 0.5], ["In", "2b", 0.5, 0, 0], ["In", "4e", 0.25, 0.25, 0], ["In", "4j", 0, 0.2366, 0.5]], "relaxed_in": "r²SCAN", "starting_structure": "a calculated one from the Alexandria database"}, "values": {"unscreened_plasma_energy_of_free_electrons_eV": 4.23, "least_unscreened_plasma_energy_over_polarisations_eV": 3.49, "polarisation_of_plasmon_and_onset": "along c", "lowest_plasmon_eV": 13.28, "interband_onset_eV": null, "reflectance_percent": {"450 nm": 55, "550 nm": 54, "633 nm": 54, "650 nm": 54}, "permittivity_at_633_nm": {"ε1": 3.8, "ε2": 23}, "interband_ε2": {"0.5 eV": 51, "0.75 eV": 37, "1 eV": 29, "1.25 eV": 30, "1.5 eV": 30, "2 eV": 23, "3 eV": 19, "5 eV": 10}, "colour_CIELAB": {"L*": 79, "a*": -1, "b*": -1, "C*": 1}, "sunlight_absorbed_by_an_opaque_piece_percent": 42, "daylight_through_a_10_nm_film_percent": 18, "width_of_hyperbolic_range_eV": 0.0, "absorption_of_a_small_sphere_in_water_um2_per_um3": {"400 to 700 nm": 12, "700 to 1350 nm": 4.6}, "mean_interband_ε2_from_800_to_2500_nm": 34}, "ground_state": {"method": "r²SCAN", "program": "dft", "energy_above_hull_meV_per_atom": 49, "magnetic_order": "none"}, "notes_on_the_results": {"notes": ["The free electrons' plasma energy is 4.23 eV (4.5 along a, 3.5 along b and 4.6 along c). The plasmon is given for light polarised along c, where the crystal conducts best. That polarisation's ε₁ first rises through zero at 0.93 eV, but with an ε₂ of 30 that is too damped to count as a plasmon. The lowest zero that is sharp, or has little loss, is the plasmon at 13.28 eV.", "For light polarised along c, the ε₂ of the transitions between bands is already over 1 at 0.3 eV, the lowest energy that is looked at, so no onset is given. A clear window, in which it stays under 1 just above the plasmon, is looked for only where the plasmon lies under 5 eV.", "At 633 nm, depending on the polarisation, it reflects 56% along a, 52% along b and 53% along c, a contrast of 4 points.", "The absorption of a small sphere of it in water has no strong, clear peak between 0.5 and 5 eV, but rises to 51 μm² per μm³ by 5 eV. The sphere's plasmon needs ε₁ near −3.5 and a small ε₂.", "From 2.85 eV to 3.16 eV, ε₁ is negative for one polarisation and positive for another, and that is the widest of several such stretches. But to count as hyperbolic it has to be larger in size than ε₂ in both, and no such range is 0.05 eV wide. Within that stretch it comes nearest at 3.00 eV, where ε is −3.6 + 20i along a, −1.6 + 18i along b and 1.1 + 19i along c."]}, "run_times": {"this_property": ["r²SCAN single point with independent-particle optics (8 atoms, 350 k-points, 175-point k-mesh for the optics, 138 bands, k·p interpolation between the k-points): 93 s on 4 vCPUs (AMD EPYC)."]}}